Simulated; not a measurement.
{"formula": "CuCr2(P2O7)2", "space_group": "P2_1/c", "property": "effective masses", "method": {"name": "r²SCAN+U without spin–orbit coupling or phonons, as the bare bands' conductivity masses, averaged over each edge's carriers at 300 K", "program": "The DFT code and BoltzTraP2 26.3.1"}, "notes": ["A carrier's mass is the harmonic mean over directions.", "The distance to the next band is the least at one k-point, among the states within 0.1 eV of the edge.", "The moments are held in their order, which a real crystal may have lost at 300 K. Another order, even of nearly the same energy, can halve or double a heavy mass.", "Values are capped at 50 mₑ. A heavier mass is only rough, and the interpolation's noise can make it far too light.", "These masses can depend strongly on the U, and with the same U two codes differed by a quarter in one of our tests. Real carriers in such a crystal may hop as small polarons, which are left out.", "The remaining notes are on the crystal's structure and ground state.", "r²SCAN+U can choose the wrong magnetic order, or give one to a crystal that really has none."], "caution": "Some of these results are doubtful; see the notes after them.", "values": {"electron_mass_mₑ": "over 50", "electron_masses_by_direction_mₑ": {"at 20° from [101]": "over 50", "along b": "over 50", "at 22° from a": "over 50"}, "electron_density_of_states_mass_mₑ": 26, "effective_density_of_conduction_states_at_300_K_per_cm3": 3.3e+21, "distance_to_the_next_conduction_band_of_its_spin_eV": 0.0, "hole_mass_mₑ": 7.8, "hole_masses_by_direction_mₑ": {"along b": 2.6, "at 8° from a": "over 50", "at 8° from the normal to the ab plane": "over 50"}, "hole_density_of_states_mass_mₑ": 12, "effective_density_of_valence_states_at_300_K_per_cm3": 9.9e+20, "distance_to_the_next_valence_band_of_its_spin_eV": 0.0}, "structure": {"cell": {"a": 6.564, "b": 5.139, "c": 16.539, "beta": 111.19}, "sites": [["Cu", "2a", 0, 0, 0], ["Cr", "4e", 0.2111, 0.2449, 0.8841], ["P", "4e", 0.1144, 0.2531, 0.6698], ["P", "4e", 0.4564, 0.2235, 0.5966], ["O", "4e", 0.0225, 0.539, 0.8859], ["O", "4e", 0.0448, 0.5184, 0.621], ["O", "4e", 0.1226, 0.2215, 0.2603], ["O", "4e", 0.2613, 0.1996, 0.0127], ["O", "4e", 0.3591, 0.222, 0.6726], ["O", "4e", 0.3646, 0.5794, 0.3798], ["O", "4e", 0.4756, 0.0526, 0.4108]], "relaxed_in": "r²SCAN+U (U = 1 eV on Cr)", "starting_structure": "a guess, made by putting other elements into another crystal's structure, and relaxing or resizing it with learned potentials"}, "ground_state": {"method": "r²SCAN+U", "program": "dft", "energy_above_hull_meV_per_atom": 0, "magnetic_order": "antiferromagnetic"}, "notes_on_the_results": {"notes": ["Electrons: 1400 mₑ at 20° from [101], 1600 along b and 14000 at 22° from a, with a harmonic mean of 2200. Their density-of-states mass, with all bands and valleys, is 26.0 mₑ. Two bands of one spin meet at the edge, to within 5 meV.", "Holes: 2.65 mₑ along b, 130 at 8° from a and 990 at 8° from the normal to the ab plane, with a harmonic mean of 7.79. Their density-of-states mass, with all bands and valleys, is 11.6 mₑ. Two bands of one spin meet at the edge, to within 5 meV.", "The gap of these bands, 1.59 eV, is well under HSE06's, 3.75, but HSE06 can overstate the gaps of such compounds, so either may be the nearer.", "The magnetic cell is twice as large as the crystal's primitive cell. That folds the bands, so the next band can be the same one, brought from another wavevector.", "The remaining notes are on the crystal's structure and ground state.", "The crystal has moments on Cu, which has no U, and in our tests on such compounds the gap in r²SCAN+U was typically a third of HSE06's."], "on_the_method": {"known_error": "We have no test on magnets or on bands as narrow as its electrons' and holes', whose masses depend strongly on the functional and the U, and whose real carriers often hop as small polarons."}}, "run_times": {"this_property": ["r²SCAN+U single point with band energies, 7 runs (84 atoms, 40 k-points, spin-polarised): from 69 s (bands at 2 k-points) to 9.0 min (bands at 160 k-points) on 16 vCPUs (AMD EPYC), summing to 36 min.", "BoltzTraP2, band interpolation and Boltzmann transport (84 atoms, 28 bands, 100 irreducible k-points): 5 s on 4 vCPUs (AMD EPYC).", "Together these used 9.5 vCPU-hours."]}}